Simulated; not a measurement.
{"property": "local vibrational modes of a defect", "host": "bulk 2H-MoS₂", "formula": "MoS2", "defect": "O on a site of S paired with a vacancy of S", "symbol": "O_S–v_S", "charge": "0", "space_group_of_the_host": "P6_3/mmc", "series": ["Local modes of O on a site of S paired with another defect, in bulk 2H-MoS₂", "Local modes of O_S–v_S in bulk 2H-MoS₂, by charge", "Local modes of O_S–v_S(0) across hosts"], "method": "Every value is calculated by DFT, and not measured, in the plane-wave PAW program VASP 6.6.1, and is in the meta-GGA r²SCAN unless it's under another method's name. The cell has 72 sites, on the measured lattice (Physical Review B 65, 0921051, 2002), with one mean-value k-point, a cutoff of 500 eV and the PAW files Mo_sv_GW, O_GW_new and S_GW. Each run began with a rough one in PBEsol. The form and spin that it starts from were the lowest at this charge in HSE06, in a search of many sites, shapes and spins in our DFT code, on an earlier build, in which this charge is stable for some Fermi levels. That leaves out states whose carrier spreads into the host's bands. Such a search misses a lower form in about 4% of cases. r²SCAN relaxed that start, and moved the light atom (O#1) by ±0.02 Å along three axes. The other force constants began as the perfect supercell's in r²SCAN, with guessed springs for new bonds. Those that a local mode needs were then calculated, by further moves along it, until at least 95% of it lay along calculated moves. That analysis is by our own code. To compare methods, the screened hybrid HSE06 and the GGAs PBEsol and RPBE were each set to relax the defect in that cell, and to move it there along the highest of those modes, up to three (only the highest of a degenerate set), allowing for a small change in their shape. All keep that one lattice. Each method's own would change its values. There is no dispersion term, spin–orbit coupling, temperature or zero-point expansion of the lattice.", "lab_check": "For modes of heavier atoms, r²SCAN passed a check against 45 measured lines in semiconductors, with none in an oxide. It found no mode for one. Its harmonic values of the rest were 2.0% off on average and 9% at worst, and its changes between defects in one host were 8% off, with the right sign in 269 of the 270 that were over 3%. HSE06 was about 2% off, and PBEsol and RPBE 3 to 4% too low. Over both H and heavier atoms, 45 isotope shifts were 4.6% off. Most of the measured lines were read in abstracts, reviews and tables, and no mode in a gap of the host's bands was among them.", "known_error": "In 95 defects in oxides, nitrides and other crystals with wide gaps, a cell of about twice this size changed local modes by 0.5% on average and 2.6% at most, but for one that relaxed otherwise. A 2×2×2 k-mesh changed those of about 120 defects by 0.2% on average and 3% at most. Harder PAW files at 950 eV changed 115 defects' modes by 0.5% on average and 7% at most. Moving every atom changed three defects' by at most 0.2%. A mode near a band's edge can count as local in one cell and not in another, and one can be missed if it's weakly localised, above all in a gap, or if it lies mostly on a displaced neighbour. Under 1,000 cm⁻¹ HSE06's values, which come from its forces, are now and then rough. ", "definitions": "A local mode here lies outside the perfect crystal's phonon bands (over 1% above their top, or in a gap and 2.5% clear of them), and has at least 30% of its kinetic energy on the light atoms and their neighbours. The defect's other atoms may have modes of their own, which are given apart, and only where they were calculated and lie over 2% above the bands. The point group is that of the atoms within about 3 Å of the defect, to 0.05 Å. Modes that it makes degenerate are given as one, at their mean, since the cell's shape and its k-points can split them, and can lower the point group too. Wavenumbers are harmonic unless they're called anharmonic, and are for each element's commonest isotope. Whether a mode shows in infrared absorption or Raman scattering isn't calculated. A light atom's force constants and own wavenumbers are with every other atom held, along its three principal axes, and aren't lines of a spectrum. Its quartiles are those of the wavenumbers among which its kinetic energy along that axis is shared once all atoms move. Inside the host's bands these are rough, since they rest mostly on the perfect crystal's force constants, and are no sharp lines. A small v is a vacancy.", "structure_in_r²SCAN": {"shape": "One O lies 0.42 Å from a 3-fold site of S, with 3 Mo at 2.04 Å. A 3-fold site of S is empty, 2.69 Å from the O.", "point_group": "C3v", "atoms_Å": {"O#1": "0.000 0.000 0.000", "Mo#2": "-0.002 -1.698 -1.130", "Mo#3": "-1.469 0.846 -1.137", "Mo#4": "1.467 0.847 -1.138"}, "largest_force_left_eV/Å": 0.003}, "electrons_in_r²SCAN": {"net_spin_μB": 0, "least_gap_within_one_spin_at_the_k_point_eV": 0.88, "energies_of_other_net_spins_above_it_unrelaxed_eV": {"2 μB": 0.77}}, "top_of_the_host's_phonon_bands_in_r²SCAN": "476 cm⁻¹, from the force constants of a perfect cell of 120 sites. Those lack the long-range field of the longest longitudinal optical waves, which may lie higher, or in a gap. Without that field a gap among the optical bands can also close, and a mode in it then isn't listed.", "local_modes": [{"r²SCAN_wavenumber_cm⁻¹": 580, "degeneracy": 1, "lies": "22% above the host's phonon bands", "shares_of_its_kinetic_energy": {"O#1": 0.81, "Mo#2": 0.05, "Mo#3": 0.05, "Mo#4": 0.05}, "moves_for_a_longest_of_1": {"O#1": "0.00 0.00 1.00", "Mo#2": "0.00 -0.06 -0.08", "Mo#3": "-0.05 0.03 -0.08", "Mo#4": "0.05 0.03 -0.08"}, "changes_of_bonds_with_those_moves": {"O#1–Mo#2": 0.65, "O#1–Mo#4": 0.65, "O#1–Mo#3": 0.65}, "direction_of_O#1's_move": "0° from the c axis", "isotopes_in_r²SCAN": [{"change": "¹⁸O in place of ¹⁶O at O#1", "wavenumber_cm⁻¹": 554, "shift_cm⁻¹": -26.3}], "by_method_cm⁻¹": {"r²SCAN": 580, "HSE06": 594, "PBEsol": 567, "RPBE": 561, "r²SCAN with harder PAW files at 950 eV": 580}, "methods'_range_as_%_of_their_mean": 5.8}, {"r²SCAN_wavenumber_cm⁻¹": 502, "degeneracy": 2, "split_in_this_cell_into_cm⁻¹": [503, 501], "lies": "5% above the host's phonon bands, but so near them that the longest longitudinal optical waves, which the cell lacks, may reach it", "shares_of_its_kinetic_energy": {"O#1": 0.88, "Mo#2": 0.04, "Mo#3": 0.04, "Mo#4": 0.04}, "isotopes_in_r²SCAN": [{"change": "¹⁸O in place of ¹⁶O at O#1", "no_value": "It then mixes with other modes, or no longer counts as local."}], "by_method_cm⁻¹": {"r²SCAN": 503, "HSE06": 513, "PBEsol": 495, "RPBE": 485, "r²SCAN with harder PAW files at 950 eV": 502}, "methods'_range_as_%_of_their_mean": 5.5}], "light_atoms_in_r²SCAN": [{"atom": "O#1", "neighbours_Å": {"Mo#2": 2.04, "Mo#4": 2.041, "Mo#3": 2.041}, "principal_axes": [{"axis": "0.00 0.01 1.00", "force_constant_eV/Å²": 17.1, "own_wavenumber_cm⁻¹": 538, "quartiles_cm⁻¹": [580, 580, 580]}, {"axis": "0.98 0.18 0.00", "force_constant_eV/Å²": 13.5, "own_wavenumber_cm⁻¹": 480, "quartiles_cm⁻¹": [500, 500, 500]}, {"axis": "-0.18 0.98 -0.01", "force_constant_eV/Å²": 13.5, "own_wavenumber_cm⁻¹": 478, "quartiles_cm⁻¹": [500, 500, 500]}]}], "bonds_by_method_Å": {"mean from O#1 to Mo#2, Mo#4 and Mo#3": {"r²SCAN": 2.041, "HSE06": 2.03, "PBEsol": 2.039, "RPBE": 2.057, "r²SCAN with harder PAW files at 950 eV": 2.04}}, "host_crystal": {"primitive_cell_Å": ["3.1690 0.0000 0.0000", "-1.5845 2.7444 0.0000", "0.0000 0.0000 12.3240"], "supercell_matrices": {"72 sites": [[2, 4, 0], [2, -2, 0], [-1, 0, -1]]}}, "run_times": ["r²SCAN relaxation, force constants and local modes, in VASP, in the small cell (71 atoms): 1,763 s on 16 vCPUs (Intel Xeon).", "HSE06 relaxation and displacements, in VASP, in the small cell (71 atoms): 3,612 s on 32 vCPUs (Intel Xeon).", "PBEsol relaxation and displacements, in VASP, in the small cell (71 atoms): 680 s on 16 vCPUs (AMD EPYC).", "RPBE relaxation and displacements, in VASP, in the small cell (71 atoms): 525 s on 16 vCPUs (Intel Xeon).", "r²SCAN relaxation and displacements, in VASP, in the small cell, with harder PAW files at 950 eV (71 atoms): 4,007 s on 16 vCPUs (AMD EPYC).", "r²SCAN single point at another spin, in VASP, in the small cell (71 atoms): 259 s on 16 vCPUs (AMD EPYC)."]}